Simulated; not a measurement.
{"formula": "CaCuO2", "space_group": "Cmmm", "property": "phonon spectrum", "method": {"name": "harmonic phonons by finite displacements in r²SCAN", "program": "The DFT code for the forces and phonopy 4.13 for the interpolation, with our own scripts for the force constants and sums", "known_error": "In our tests of r²SCAN on magnetic insulators, mostly with a U, the highest optical frequency at Γ, without any longitudinal shift, was typically 1% from the measured one and at worst 35% (17 crystals), and the entropy, which lacks the spins' part, up to 22% too low (4)."}, "notes": ["The force constants are from frozen waves at 8 distinct wavevectors, on a superlattice that is at least 10 Å across.", "The LO–TO splitting is from Born charges and ε∞ found by perturbation theory with PBEsol+U, on the crystal as relaxed in PBEsol+U, with a U of 7 eV on Cu, so the longitudinal modes and the highest frequency are less sure than the rest.", "The optical frequencies at Γ are without the shift of the longitudinal modes.", "The sums over the modes are given whether or not the crystal survives to each temperature, and leave out anharmonicity, thermal expansion and the spins' part.", "An instability between the calculated wavevectors could be missed, as could a weak one to a uniform strain.", "The Debye temperature is that of a Debye spectrum with the same mean frequency, and can lie far from the usual one, which rests on the sound waves.", "The dispersion's lines are in the reciprocal axes of the conventional cell, and run from Γ up to the wave that doubles the primitive cell. A point with * is interpolated, which is least sure for the lowest branches, and can make a real mode imaginary. At ζ = 0 the longitudinal modes have their shift for that direction.", "Wavevectors q are in the reciprocal axes of the conventional cell. After ≡ comes the shortest equivalent one.", "The remaining notes are on the crystal's structure and ground state.", "The crystal's relaxation began in space group P2_12_12 with 16 atoms in the primitive cell, and ended within 0.03 Å of the higher symmetry of space group Cmmm.", "A real form can lie above another if it is made at high pressure or temperature. DFT can also misrank two forms, as r²SCAN puts rutile above anatase, and hcp Co above bcc.", "r²SCAN can choose the wrong magnetic order, or give one to a crystal that really has none."], "caution": "The crystal's structure or ground state is in some doubt; see the notes after the results.", "structure": {"cell": {"a": 5.408, "b": 11.029, "c": 3.143}, "sites": [["Ca", "4i", 0, 0.1357, 0], ["Cu", "4j", 0, 0.3775, 0.5], ["O", "4f", 0.25, 0.25, 0.5], ["O", "4h", 0.2461, 0, 0.5]], "relaxed_in": "r²SCAN", "starting_structure": "a calculated one from the Materials Project"}, "values": {"has_imaginary_modes": false, "highest_frequency_cm-1": 600, "optical_frequencies_at_gamma_cm-1": [109, 136, 137, 161, 168, 185, 199, 218, 223, 251, 290, 294, 297, 337, 394, 419, 423, 484, 528, 576, 580], "highest_longitudinal_frequency_at_gamma_cm-1": 594, "frequencies_at_zone_boundary_cm-1": {"q = (1, 0, 0) ≡ (0, 1, 0)": [23, 52, 87, 123, 124, 155, 162, 180, 220, 230, 235, 237, 243, 264, 270, 279, 294, 367, 427, 442, 530, 569, 589, 600], "q = (1/2, 1/2, 0)": [61, 94, 100, 135, 143, 149, 170, 190, 190, 222, 222, 251, 259, 272, 276, 288, 362, 386, 464, 465, 494, 516, 561, 582], "q = (0, 0, 1/2)": [93, 118, 121, 124, 164, 168, 179, 248, 249, 269, 276, 291, 292, 307, 335, 353, 393, 409, 414, 421, 477, 482, 558, 570], "q = (1/2, 1/2, 1/2)": [105, 106, 138, 146, 180, 192, 204, 208, 239, 242, 306, 307, 321, 322, 352, 366, 370, 373, 424, 458, 467, 484, 544, 546], "q = (1, 0, 1/2) ≡ (0, 1, 1/2)": [117, 138, 151, 156, 162, 166, 190, 210, 233, 236, 281, 293, 297, 298, 339, 358, 367, 391, 410, 413, 522, 524, 534, 579]}, "dispersion_cm-1": {"(ζ, 0, 0)": {"ζ = 0": [0, 0, 0, 109, 136, 137, 161, 168, 185, 199, 218, 244, 251, 290, 295, 320, 337, 398, 419, 423, 528, 576, 578, 580], "ζ = 1/4*": [44, 45, 90, 127, 128, 152, 154, 177, 190, 197, 229, 232, 264, 275, 291, 324, 335, 399, 434, 446, 514, 534, 572, 591], "ζ = 1/2*": [61, 91, 100, 102, 154, 165, 181, 194, 197, 212, 223, 240, 254, 263, 279, 302, 360, 382, 462, 474, 495, 509, 562, 584], "ζ = 3/4*": [50, 72, 113, 129, 153, 155, 160, 165, 205, 229, 234, 242, 255, 257, 272, 294, 316, 399, 415, 445, 544, 556, 569, 576], "ζ = 1": [23, 52, 87, 123, 124, 155, 162, 180, 220, 230, 235, 237, 243, 264, 270, 279, 294, 367, 427, 442, 530, 569, 589, 600]}, "(0, ζ, 0)": {"ζ = 0": [0, 0, 0, 109, 136, 137, 161, 168, 199, 209, 218, 223, 251, 290, 295, 297, 337, 394, 423, 480, 484, 563, 576, 594], "ζ = 1/4*": [7, 21, 65, 111, 122, 145, 160, 163, 203, 204, 218, 228, 255, 275, 293, 309, 331, 384, 425, 474, 494, 559, 584, 594], "ζ = 1/2*": [14, 38, 105, 116, 128, 144, 150, 164, 192, 216, 219, 234, 261, 263, 288, 311, 313, 371, 426, 461, 511, 560, 590, 595], "ζ = 3/4*": [21, 49, 92, 121, 129, 154, 163, 180, 191, 220, 229, 233, 260, 268, 282, 283, 301, 367, 427, 448, 525, 566, 590, 599], "ζ = 1": [23, 52, 87, 123, 124, 155, 162, 180, 220, 230, 235, 237, 243, 264, 270, 279, 294, 367, 427, 442, 530, 569, 589, 600]}, "(0, 0, ζ)": {"ζ = 0": [0, 0, 0, 109, 136, 161, 167, 168, 185, 201, 218, 223, 251, 290, 297, 337, 394, 419, 423, 454, 484, 528, 576, 580], "ζ = 1/8*": [23, 39, 77, 151, 157, 166, 169, 182, 191, 217, 219, 241, 249, 285, 294, 331, 394, 420, 422, 456, 483, 521, 574, 578], "ζ = 1/4*": [52, 76, 114, 147, 170, 174, 189, 223, 234, 244, 250, 257, 269, 285, 288, 319, 394, 418, 420, 454, 480, 505, 568, 574], "ζ = 3/8*": [78, 106, 123, 130, 165, 177, 178, 248, 255, 262, 268, 283, 285, 300, 322, 324, 393, 412, 416, 439, 478, 489, 561, 571], "ζ = 1/2": [93, 118, 121, 124, 164, 168, 179, 248, 249, 269, 276, 291, 292, 307, 335, 353, 393, 409, 414, 421, 477, 482, 558, 570]}}, "density_of_states": {"bin_width_cm-1": 40, "percent_of_modes": [0, 2, 7, 9, 12, 10, 11, 11, 6, 6, 5, 4, 5, 6, 5]}, "mean_frequency_cm-1": 297, "mean_frequency_by_element_cm-1": {"Ca": 210, "Cu": 221, "O": 379}, "debye_temperature_of_the_mean_frequency_K": 570, "widest_gap_cm-1": 0, "zero_point_energy_meV_per_atom": 55.3, "vibrational_free_energy_meV_per_atom": {"50 K": 55, "100 K": 54, "200 K": 44, "298 K": 26, "600 K": -69, "1000 K": -251}, "vibrational_entropy_J_per_K_mol_atoms": {"50 K": 1.1, "100 K": 4.9, "200 K": 14.0, "298 K": 21.6, "600 K": 37.3, "1000 K": 49.6}, "isochoric_heat_capacity_J_per_K_mol_atoms": {"50 K": 2.8, "100 K": 9.0, "200 K": 17.1, "298 K": 20.6, "600 K": 23.7, "1000 K": 24.5}, "isochoric_specific_heat_at_298_K_J_per_g_K": 0.609, "mean_on_site_force_constant_N_per_m": {"Ca": 116, "Cu": 238, "O": 152}, "rms_displacement_along_one_axis_at_298_K_Å": {"Ca": 0.086, "Cu": 0.077, "O": 0.09}, "rms_displacement_along_one_axis_at_0_K_Å": {"Ca": 0.048, "Cu": 0.04, "O": 0.059}, "rms_displacement_by_axis_at_298_K_Å": {"Ca": {"a": 0.087, "b": 0.083, "c": 0.088}, "Cu": {"a": 0.063, "b": 0.067, "c": 0.097}, "O": {"a": 0.074, "b": 0.08, "c": 0.11}}}, "measured": ["Measured on CaCuO2 (infinite-layer, P4/mmm): highest zone-centre phonon 573 cm⁻¹ (film, 300 K, infrared reflectivity)."], "ground_state": {"method": "r²SCAN", "program": "dft", "energy_above_hull_meV_per_atom": 57, "magnetic_order": "antiferromagnetic"}, "notes_on_the_results": {"notes": ["The zone's boundary is listed only where a wave doubles the cell. The softest mode there has 48% of its kinetic energy on Ca, 32% on Cu and 19% on O, and moves the atoms mostly along c.", "The spectrum has no gap wider than 6 cm⁻¹.", "The forces are those of its calculated antiferromagnetic order at 0 K.", "The remaining notes are on the crystal's structure and ground state.", "Another structure of this formula, one from the Materials Project in space group P4/mmm, lies 49 meV per atom below the crystal.", "Without a U, the gap in r²SCAN of a compound with moments on an open d shell can be several times too narrow."]}, "run_times": {"this_property": ["r²SCAN single point, 56 runs (spin-polarised): from 58 s (16 atoms, 384 k-points) to 3.7 min (32 atoms, 192 k-points) on 16 vCPUs (AMD EPYC), summing to 1.8 h.", "PBEsol+U single point, 3 runs (spin-polarised): from 22 s to 24 s (both of those: 32 atoms, 24 k-points) on 4 vCPUs (AMD EPYC), summing to 68 s.", "PBEsol+U single point, 2 runs (32 atoms, spin-polarised): 17 s (108 k-points) and 21 s (128 k-points) on 16 vCPUs (AMD EPYC).", "PBEsol+U search for the lowest filling of the orbitals (32 atoms, 8 k-points, spin-polarised, light settings): 25 s on 4 vCPUs (AMD EPYC).", "PBEsol+U relaxation (32 atoms, 48 k-points, spin-polarised, 7 steps): 34 s on 16 vCPUs (AMD EPYC).", "PBEsol+U single point with band energies, 2 runs (16 atoms, 240 k-points, spin-polarised): 14 s (bands at 67 k-points) and 18 s (bands at 115 k-points) on 16 vCPUs (AMD EPYC).", "PBEsol+U DFPT permittivity and Born charges with their ground state (16 atoms, 128 k-points, 320-point k-mesh for the field's response in a reduced basis, spin-polarised): 12 min on 16 vCPUs (AMD EPYC).", "phonopy, phonon spectrum and thermal properties from given force constants (8 atoms): 3 s on 4 vCPUs (AMD EPYC).", "phonopy, phonon density of states from given force constants (8 atoms): 2 s on 4 vCPUs (AMD EPYC).", "phonopy, phonon dispersion from given force constants (8 atoms): 2 s on 4 vCPUs (AMD EPYC).", "Together these used 32 vCPU-hours."]}}